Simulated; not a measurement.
{"title": "GeF₂ leaving (*Si)₂(*SiF)GeF, with its neighbour's F, on Si(100)-(2×1), with one F on each dimer atom", "sort": "elimination of a divalent product", "process": "chemical etching, by neutral molecules or atoms in a vacuum, with no ions, light or solvent", "equation": "(*Si)₂(*SiF)GeF → the surface without it + GeF₂(g)", "notation": "A star marks an atom that is bound to the rest of the solid, a dot a dangling bond, and (g) one molecule or atom in the gas.", "surface": "Si(100)-(2×1), with one F on each dimer atom. Ge took the place of the reacting Si atom.", "series": [{"series": "A surface atom takes its neighbour's end group and leaves with two (the surface: Si(100)-(2×1), with one F on each dimer atom; the site: 1; the atom's end groups: F; the atom's bonds to the solid: 3; the group that moves: F)", "what_changes": "the reacting element", "here": "Ge"}, {"series": "A surface atom takes its neighbour's end group and leaves with two (the surface: Si(100)-(2×1), with one X on each dimer atom; the site: 1; the atom's end groups: X; the atom's bonds to the solid: 3; the reacting element: Ge; the group that moves: X)", "what_changes": "the halogen X", "here": "F"}], "method": {"slab": "The slab was cut from the bulk crystal, with 7 atomic layers and an H-capped back. The lowest 2 layers and their H are held. For this record DFT relaxed all but the 32 held atoms of the slab's 80 (GeSi₅₅H₁₆F₈), in a periodic cell of 10.87 by 10.87 Å at 90° (1.18 nm²) that is 25 Å high.", "dft": "Plane-wave PAW DFT in our DFT code, with a cutoff of 570 eV (around which the plane waves fade out), a 2×2 mesh of k-points shifted from Γ by 0.5 and 0.5 of a step, Gaussian smearing of 0.01 eV and a dipole correction. Each gas is one molecule in a box, at the same cutoff. Structures were converged on r²SCAN+rVV10's own forces, to 0.03 eV/Å unless a doubt says otherwise, by our optimiser, in which a learned potential only chooses the next point. Each energy is then a single point with a search for lower electronic states, magnetic ones included. The values in HSE06-D3(BJ), rev-vdW-DF2 and RPBE are such single points on r²SCAN+rVV10's structures, and not those methods' own minima or saddles. RPBE has no dispersion term, so can put a state that dispersion binds, as it does a large adsorbed molecule, far too high. VASP 6.6.1 repeated r²SCAN+rVV10's single points, with its own PAW datasets and a cutoff of 600 eV.", "search": "Paths were searched with the potential PET-MAD (PET-MAD-S 1.6, learned from r²SCAN without spin), with D3(BJ) added. From 3 choices of reacting atoms it relaxed 289 poses with the bonds half made, tried to climb from 21 of them to saddles, and drove the bonds from 30 other starts, and found 11 paths, repeats included. The choices were of these sorts: directly; with the two other neighbours drawn together; with the giver drawn towards the vacancy. 4 of the lowest paths were then tried in DFT. The record gives the lowest, preferring those without side reactions. Each saddle has a negative curvature in DFT, and was followed down on both sides. A lower path, or another reaction altogether, may exist. Beside those counts, a second search from 29 new starts, with another learned potential, offered DFT no further path. The lowest product was also sought by a second search, from new starts.", "zero_point_terms": "They are harmonic, from the vibrations of 14 atoms at and around the reacting bonds, with all the others held."}, "known_errors": ["Against seven measured activation energies of eliminations from silanes, halodisilanes and germanes in the gas, r²SCAN+rVV10 with zero-point terms was off by 0.18 eV on average (8%), and missed our mark on the changes between like reactions (0.28 eV off, or about 100% of their mean size). On those molecules ωB97M-V (7%) and CCSD(T) (5%) met our marks. Taking SiF₂, SiCl₂, GeCl₂ or GeBr₂ out of a whole dimer on a perfect (100) terrace needed about twice the energy that their measured desorption temperatures imply (2.1 eV or 93% more, for an assumed prefactor of 10¹⁴ per second), which missed our mark, so a real face probably loses them by another route.", "In a random 44 steps with a whole barrier, a harder search from another seed moved that by a mean 0.04 eV (3%), and lowered no highest saddle by over 0.05 eV, but in two it found only a barrier 0.3 or 0.5 eV (5 or 48%) higher. Of eight with a partial or stray path, it lowered one by 1.05 eV (75% of those barriers' mean). Of 11 with no barrier, it gave a saddle in one. ", "Energies are electronic ones, extrapolated to no smearing, with no zero-point, thermal or entropy terms and no spin–orbit coupling. They hold for this slab and coverage, and the slab's size wasn't varied for this case."], "doubts": ["This takes an atom from a perfect terrace, and leaves its neighbour stranded beside the vacancy. On a real face that neighbour can move away, and atoms at steps and defects can leave first, which weren't calculated.", "Some of these results are doubtful; see the notes after them."], "reacting_bonds": {"mechanism_searched": "The reacting Ge atom takes F from a neighbour to which it's bonded, and parts from all three of its neighbours.", "site_and_mechanism": "with the two other neighbours drawn together", "bonds_to_form": ["Ge49–F76"], "bonds_to_break": ["Si52–F76", "Ge49–Si41", "Ge49–Si48", "Ge49–Si52"], "pairs_that_the_search_drew_together": ["Si41–Si48"]}, "outcome": "One saddle was found on the path. After that the atoms had to be dragged into the product's bonding, and fell out of it when they were let go, so the path's end is no minimum. The path's end lies 2.15 eV above the saddle, so the whole step needs more than its barrier. The step's largest rise is from the surface before the step to the products apart.", "values": [{"quantity": "barrier, for a part of the step", "definition": "The energy of the saddle less that of the surface before the step.", "eV": {"r²SCAN+rVV10": 2.08, "HSE06-D3(BJ)": 2.15, "rev-vdW-DF2": 1.76, "RPBE": 1.98, "r²SCAN+rVV10 in VASP": 2.08}, "agreement": "The slab's 3 methods with dispersion span 0.39 eV, or 19% of r²SCAN+rVV10's value.", "zero_point_term_to_add_eV": {"r²SCAN+rVV10": -0.05}}, {"quantity": "largest rise", "definition": "Each method's own largest rise from one state to a later one, between the reactants and the products, among the states that it calculated. In r²SCAN+rVV10 it's from the surface before the step to the products apart.", "eV": {"r²SCAN+rVV10": 4.91, "HSE06-D3(BJ)": 4.92, "rev-vdW-DF2": 4.06, "RPBE": 3.55, "r²SCAN+rVV10 in VASP": 4.96}, "agreement": "The slab's 3 methods with dispersion span 0.86 eV, or 18% of r²SCAN+rVV10's value.", "zero_point_term_to_add_eV": {"r²SCAN+rVV10": -0.12}}, {"quantity": "reaction energy", "definition": "The energy of the products apart less that of the surface before the step. It's negative where the step releases energy. The surface after is the lowest of 3 relaxed forms.", "eV": {"r²SCAN+rVV10": 4.91, "HSE06-D3(BJ)": 4.92, "rev-vdW-DF2": 4.06, "RPBE": 3.55, "r²SCAN+rVV10 in VASP": 4.96}, "agreement": "The slab's 3 methods with dispersion agree on the sign, and span 0.86 eV, or 18% of r²SCAN+rVV10's value. RPBE, without dispersion, has the same sign as r²SCAN+rVV10.", "zero_point_term_to_add_eV": {"r²SCAN+rVV10": -0.12}}], "notes": ["A product with just the named bonds changed has the same energy within 1 meV, so the surface after the step is taken as its mirror image, with no more broken bonds than that.", "Where two minima follow each other on the path, the saddle between them wasn't located. They can differ in conformation or in bonding.", "The first search's path had its top at +4.40 eV from the surface before the step in r²SCAN+rVV10, and a saddle at which none of the step's bonds was clearly changing. So the search was repeated from another seed. This record gives the second path. The first's reaction energy is +4.91 eV.", "No rate is given, since the barrier or the vibrations that were calculated don't support one."], "states": {"about": "All of these are r²SCAN+rVV10's, unless a key names another method. An atom's number is its place in the cell, and a bonded neighbour is any atom within about 1.3 times the sum of the covalent radii, which at a saddle can be a mere contact. Energies count from the surface before the step, with any arriving gas far away. An imaginary wavenumber is from DFT's curvature along a direction that the optimiser's model gave, so its size is a lower limit. Bader's charges are left out where their basins were doubtful, and on a slab with covalent bonds between like atoms, where their signs can mislead. Löwdin's are on another scale, and are too positive by the electrons that their orbitals miss, as their mean shows. A slab's gap and edges are those of the whole thin slab at its k-points, surface states and underside included, so they aren't the material's own. Those points omit Γ, so they can overstate even the slab's gap, and serve only to compare states. Where a molecule has no bound empty level, its LUMO is a state of its box. The dipole is the whole cell's, and is positive where its positive end is on top.", "in_order": [{"state": "the surface before the step", "is": "a minimum", "energy_eV": 0.0, "lengths_Å": {"Ge49–F76": 3.39, "Si52–F76": 1.6, "Ge49–Si41": 2.39, "Ge49–Si48": 2.39, "Ge49–Si52": 2.46, "Si41–Si48": 3.92}, "bonded_neighbours_Å": {"Si41": "Si50 2.35, Si37 2.36, Si34 2.36, Ge49 2.39", "Si48": "Si56 2.35, Si36 2.36, Si33 2.36, Ge49 2.39", "Ge49": "F73 1.75, Si48 2.39, Si41 2.39, Si52 2.46", "Si52": "F76 1.60, Si43 2.35, Si44 2.35, Ge49 2.46", "F76": "Si52 1.60"}, "loewdin_charges_e": {"Si41": -0.02, "Si48": -0.02, "Ge49": 0.53, "Si52": 0.73, "F76": -0.45, "mean of all atoms": 0.04}, "gap_eV": {"r²SCAN+rVV10": 1.43, "HSE06-D3(BJ)": 1.88}, "band_edges_from_the_vacuum_eV": {"r²SCAN+rVV10": {"highest_filled": -6.86, "lowest_empty": -5.43}, "HSE06-D3(BJ)": {"highest_filled": -7.23, "lowest_empty": -5.35}}, "dipole_e_Å": -1.1}, {"state": "the path's start", "is": "a minimum", "energy_eV": 0.0, "lengths_Å": {"Ge49–F76": 3.39, "Si52–F76": 1.6, "Ge49–Si41": 2.39, "Ge49–Si48": 2.39, "Ge49–Si52": 2.46, "Si41–Si48": 3.92}}, {"state": "the saddle", "is": "a saddle", "energy_eV": 2.08, "lengths_Å": {"Ge49–F76": 3.64, "Si52–F76": 1.58, "Ge49–Si41": 2.51, "Ge49–Si48": 2.51, "Ge49–Si52": 3.74, "Si41–Si48": 3.67}, "angles_deg": {"Si52–F76–Ge49": 82, "Si41–Ge49–F76": 97, "Si48–Ge49–F76": 97, "Si52–Ge49–F76": 25}, "imaginary_wavenumber_per_cm": 92, "bonded_neighbours_Å": {"Si41": "Si37 2.34, Si50 2.35, Si34 2.36, Ge49 2.51", "Si48": "Si36 2.34, Si56 2.35, Si33 2.36, Ge49 2.51", "Ge49": "F73 1.84, Si48 2.51, Si41 2.51", "Si52": "F76 1.58, Si44 2.30, Si43 2.30", "F76": "Si52 1.58"}, "loewdin_charges_e": {"Si41": -0.05, "Si48": -0.05, "Ge49": 0.3, "Si52": 0.96, "F76": -0.41, "mean of all atoms": 0.04}, "gap_eV": {"r²SCAN+rVV10": 0.38, "HSE06-D3(BJ)": 0.79}, "dipole_e_Å": -0.94}, {"state": "intermediate 1", "is": "a minimum", "energy_eV": 2.01, "lengths_Å": {"Ge49–F76": 2.99, "Si52–F76": 1.59, "Ge49–Si41": 2.54, "Ge49–Si48": 2.54, "Ge49–Si52": 3.79, "Si41–Si48": 3.67}}, {"state": "the path's end", "is": "no minimum, but the point to which the atoms were dragged", "energy_eV": 4.24, "lengths_Å": {"Ge49–F76": 1.82, "Si52–F76": 2.37, "Ge49–Si41": 4.03, "Ge49–Si48": 3.59, "Ge49–Si52": 3.98, "Si41–Si48": 2.99}}, {"state": "the surface after the step", "is": "a minimum", "lengths_Å": {"Si41–Si48": 3.64}, "bonded_neighbours_Å": {"Si41": "Si50 2.35, Si52 2.36, Si34 2.36, Si37 2.39", "Si48": "Si56 2.35, Si52 2.36, Si33 2.36, Si36 2.39", "Si52": "Si48 2.36, Si41 2.36"}, "loewdin_charges_e": {"Si41": -0.03, "Si48": -0.03, "Si52": 0.11, "mean of all atoms": 0.04}, "gap_eV": {"r²SCAN+rVV10": 0.76, "HSE06-D3(BJ)": 1.14}, "band_edges_from_the_vacuum_eV": {"r²SCAN+rVV10": {"highest_filled": -6.35, "lowest_empty": -5.59}, "HSE06-D3(BJ)": {"highest_filled": -6.65, "lowest_empty": -5.51}}, "dipole_e_Å": -0.81, "other_bonds_since_the_reactants": "Si41–Si52 and Si48–Si52 formed, and Si43–Si52 and Si44–Si52 parted"}, {"state": "the leaving gas", "is": "a molecule of GeF₂", "lengths_Å": {"Ge49–F76": 1.74}, "bonded_neighbours_Å": {"Ge49": "F76 1.74, F73 1.74", "F76": "Ge49 1.74"}, "loewdin_charges_e": {"Ge49": 1.08, "F76": -0.47, "mean of all atoms": 0.05}, "homo_lumo_gap_eV": {"r²SCAN+rVV10": 4.84, "HSE06-D3(BJ)": 5.73}}]}, "structures": {"about": "Positions in Å of the reacting groups and the atoms that hold them, with the vacuum along +z. The minima and saddles are r²SCAN+rVV10's. The slab is periodic in its plane, so two bonded atoms may be printed a cell apart.", "the path's start": "Si33 -0.01 5.44 12.46; Si34 2.72 8.16 12.46; Si36 2.71 2.72 12.26; Si37 5.44 5.44 12.26; Si41 4.15 6.77 13.72; Si43 4.02 1.41 13.73; Si44 6.75 4.14 13.73; Si48 1.38 4.00 13.72; Ge49 3.23 4.92 14.93; Si50 5.95 7.67 14.94; Si52 4.97 3.18 14.94; Si56 0.49 2.20 14.94; F73 2.79 5.36 16.55; F76 5.38 2.78 16.43", "the saddle": "Si33 0.01 5.42 12.48; Si34 2.73 8.15 12.48; Si36 2.71 2.78 12.28; Si37 5.37 5.45 12.28; Si41 4.06 6.69 13.77; Si43 3.96 1.32 13.67; Si44 6.84 4.19 13.67; Si48 1.47 4.09 13.77; Ge49 2.71 5.44 15.48; Si50 5.88 7.66 14.89; Si52 5.31 2.84 14.74; Si56 0.49 2.27 14.89; F73 1.41 6.73 15.38; F76 5.22 2.94 16.32", "the surface after the step": "Si33 -0.02 5.45 12.44; Si34 2.71 8.18 12.44; Si36 2.79 2.77 12.28; Si37 5.39 5.37 12.28; Si41 4.02 6.70 13.72; Si43 4.33 1.70 13.71; Si44 6.45 3.82 13.71; Si48 1.45 4.13 13.72; Si50 5.88 7.57 14.89; Si52 3.37 4.78 14.92; Si56 0.58 2.28 14.89"}, "notes_on_the_results": {"doubts": ["By the surface after the step, Si43–Si52 and Si44–Si52 parted too. The equation doesn't show that, and the energies include it."]}, "run_times": ["r²SCAN+rVV10 relaxation in our DFT code, with the learned potential PET-MAD choosing the steps, 8 runs (77 to 80 atoms): 29 to 76 s each on 16 vCPUs (AMD EPYC).", "r²SCAN+rVV10 single point in our DFT code, with a search for lower electronic states, 19 runs (77 to 80 atoms): 47 to 249 s each on 16 vCPUs (AMD EPYC).", "search for the step's paths with the learned potential PET-MAD and D3(BJ), 2 runs (80 atoms): 2,422 to 6,559 s each on 16 vCPUs (AMD EPYC, Intel Xeon).", "starts for a second search with the learned potential PET-MAD and D3(BJ), 2 runs (80 atoms): 247 to 271 s each on 8 vCPUs (AMD EPYC).", "searches for saddles and their ends with a learned potential, and not DFT, 2 runs (80 atoms): 80 to 172 s each on one shared H100.", "r²SCAN+rVV10 search for saddles and their ends in our DFT code, with the learned potential PET-MAD choosing the steps, 2 runs (80 atoms): 2,976 to 6,972 s each on 16 vCPUs (AMD EPYC).", "search for the lowest product with the learned potential PET-MAD and D3(BJ) (80 atoms): 100 s on 16 vCPUs (Intel Xeon).", "first guesses at the step's saddles with the learned potential PET-MAD and D3(BJ) (80 atoms): 137 s on 16 vCPUs (Intel Xeon).", "relaxations with a learned potential, and not DFT (77 atoms): 5 s on one shared H100.", "checks of the proposed structures with the learned potential PET-MAD and D3(BJ) (80 atoms): 24 s on 8 vCPUs (AMD EPYC).", "r²SCAN+rVV10 relaxation of a molecule in our DFT code, with the learned potential PET-MAD choosing the steps, 2 runs (3 atoms): 21 to 28 s each on 8 vCPUs (AMD EPYC).", "r²SCAN+rVV10 single point of a molecule in our DFT code, with a search for lower electronic states, 2 runs (3 atoms): 17 to 29 s each on 8 vCPUs (AMD EPYC).", "rev-vdW-DF2 single point of a molecule in our DFT code, with a search for lower electronic states, 2 runs (3 atoms): 14 to 21 s each on 8 vCPUs (AMD EPYC).", "RPBE single point of a molecule in our DFT code, with a search for lower electronic states, 2 runs (3 atoms): 10 s each on 8 vCPUs (AMD EPYC, Intel Xeon).", "HSE06-D3(BJ) single point of a molecule in our DFT code, with a search for lower electronic states, 2 runs (3 atoms): 17 to 22 s each on 8 vCPUs (AMD EPYC).", "rev-vdW-DF2 single point in our DFT code, with a search for lower electronic states, 3 runs (77 to 80 atoms): 36 to 111 s each on 16 vCPUs (AMD EPYC, Intel Xeon).", "RPBE single point in our DFT code, with a search for lower electronic states, 3 runs (77 to 80 atoms): 35 to 84 s each on 16 vCPUs (AMD EPYC, Intel Xeon).", "HSE06-D3(BJ) single point in our DFT code, with a search for lower electronic states (80 atoms): 17 s on one H100.", "rev-vdW-DF2 single points on 4 structures in our DFT code, with a search for lower electronic states (80 atoms): 211 s on 16 vCPUs (AMD EPYC).", "RPBE single points on 4 structures in our DFT code, with a search for lower electronic states (80 atoms): 216 s on 16 vCPUs (AMD EPYC).", "HSE06-D3(BJ) single points on 4 structures in our DFT code, with a search for lower electronic states (80 atoms): 74 s on one H200.", "r²SCAN+rVV10 force constants by finite differences in our DFT code, 8 runs (77 to 80 atoms): 358 to 799 s each on 16 vCPUs (AMD EPYC).", "r²SCAN+rVV10 force constants by finite differences in our DFT code, 2 runs (3 atoms): 51 to 69 s each on 8 vCPUs (AMD EPYC).", "HSE06-D3(BJ) single point in our DFT code, with a search for lower electronic states, 2 runs (77 to 80 atoms): 17 to 18 s each on one H200.", "rev-vdW-DF2 single points on 2 structures in our DFT code, with a search for lower electronic states (80 atoms): 212 s on 16 vCPUs (AMD EPYC).", "RPBE single points on 2 structures in our DFT code, with a search for lower electronic states (80 atoms): 118 s on 16 vCPUs (AMD EPYC).", "HSE06-D3(BJ) single points on 2 structures in our DFT code, with a search for lower electronic states (80 atoms): 27 s on one H200."]}